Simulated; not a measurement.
{"formula": "La2Pd4Si3P", "space_group": "P4mm", "property": "plasma frequency and Fermi velocity", "method": {"name": "r²SCAN", "program": "The DFT code and BoltzTraP2 26.3.1", "known_error": "In our tests on 28 metals, its plasma frequencies missed the measured ones by 13% in the median and were mostly too high, most of all in the magnets Fe and FeSn, at 1.7 and 2.6 times the measured."}, "notes": ["BoltzTraP2 interpolated the bands from 288 irreducible k-points. The sums over the Fermi surface are at 300 K, without spin–orbit coupling. The plasma frequency is Drude's, unscreened. All electrons are taken to have one mean free path λ, which isn't calculated. Correlations that make electrons heavier are left out."], "structure": {"cell": {"a": 4.262, "c": 9.975}, "sites": [["La", "1a", 0, 0, 0], ["La", "1b", 0.5, 0.5, 0.4932], ["Pd", "2c", 0.5, 0, 0.2447], ["Pd", "2c", 0.5, 0, 0.748], ["Si", "1a", 0, 0, 0.3759], ["Si", "1a", 0, 0, 0.6161], ["Si", "1b", 0.5, 0.5, 0.8718], ["P", "1b", 0.5, 0.5, 0.1057]], "relaxed_in": "r²SCAN", "starting_structure": "a calculated one, made by putting other elements into a structure from the Materials Project or the Crystallography Open Database and relaxing it with the learned potential PET-OMat"}, "values": {"plasma_frequency_eV": 4.59, "rms_fermi_velocity_1e5_m_per_s": 5.85, "resistivity_times_mean_free_path_1e-16_ohm_m2": 14.1, "lowest_plasma_frequency_eV": 4.13, "highest_plasma_frequency_eV": 5.41, "resistivity_times_mean_free_path_along_best_axis_1e-16_ohm_m2": 11.0, "resistivity_times_mean_free_path_along_worst_axis_1e-16_ohm_m2": 16.4}, "ground_state": {"method": "r²SCAN", "program": "dft", "energy_above_hull_meV_per_atom": 39, "magnetic_order": "none"}, "notes_on_the_results": {"notes": ["The plasma frequency is 4.13 eV in the ab plane and 5.41 along c, with a root mean square of 4.59. On their own k-mesh, these sums have 0.43 states per eV and atom at the Fermi level.", "The resistivity times λ is 16.4 × 10⁻¹⁶ Ω m² in the ab plane and 11.0 along c, with a harmonic mean of 14.1."]}, "run_times": {"this_property": ["r²SCAN single point with band energies (10 atoms, 256 k-points, bands at 50 k-points): 22 s on 4 vCPUs (AMD EPYC).", "r²SCAN single point with band energies, 4 runs (10 atoms, 256 k-points): from 11 s (bands at 126 k-points) to 22 s (bands at 320 k-points) on 16 vCPUs (AMD EPYC), summing to 70 s.", "BoltzTraP2, band interpolation and Boltzmann transport, 3 runs (10 atoms, 5 bands): from 6 s (50 irreducible k-points) to 7 s (288 irreducible k-points) on 4 vCPUs (AMD EPYC), summing to 19 s.", "Together these used 21 vCPU-minutes."]}}